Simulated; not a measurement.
{"formula": "Zn2GeSiN4", "space_group": "P2_1", "property": "surface energy and band edges", "of": {"face": "(1 0 -1)", "terminations": ["ZnN, with ZnN at 0.24 Å beneath it as cut", "Zn, with N at 0.15 Å beneath it as cut"]}, "method": {"name": "r²SCAN on a slab", "program": "dft"}, "notes": ["The cut breaks 9.5 Zn–N (2.01 to 2.06 Å), 2.4 Ge–N (1.86 Å) and 2.4 Si–N (1.75 Å) bonds per nm², for the two new faces together.", "The slab's two sides differ, so its energy and stress are their means, and any pair of numbers is in the order of the terminations.", "The slab is bare and stoichiometric. A learned potential (PET-OMat) chose its cut.", "The remaining notes are on the crystal's structure and ground state.", "The gap in r²SCAN is typically 20 to 30% too narrow, by our tests."], "caution": "Some of these results are doubtful; see the notes after them.", "structure": {"cell": {"a": 5.343, "b": 5.098, "c": 6.342, "beta": 90.25}, "sites": [["Zn", "2a", 0.0787, 0, 0.3721], ["Zn", "2a", 0.4106, 0.5009, 0.8788], ["Ge", "2a", 0.4245, 0.503, 0.3704], ["Si", "2a", 0.0742, -0.0011, 0.8786], ["N", "2a", 0.0573, 0.3423, 0.9035], ["N", "2a", 0.091, 0.4007, 0.3482], ["N", "2a", 0.3864, 0.8991, 0.8603], ["N", "2a", 0.4361, 0.8653, 0.3879]], "relaxed_in": "r²SCAN", "starting_structure": "a calculated one from the Materials Project", "slab": {"atoms": 80, "thickness_A": 20.5, "surface_cell": {"a": 5.1, "b": 8.27, "gamma": 90.0}}}, "values": {"mean_surface_energy_J_per_m2": null, "ionisation_energy_eV": null, "electron_affinity_eV": null}, "ground_state": {"method": "r²SCAN", "program": "dft", "energy_above_hull_meV_per_atom": 6, "magnetic_order": "none"}, "notes_on_the_results": {"notes": ["As cut, the slab has an electric field inside, from a polar cut or from charge that passes between its sides, and it wasn't relaxed. Another termination of this face needn't have one. Such a field tilts a slab's levels, and makes its energy depend on its thickness. So its figures are unreliable, and none is given as a value."], "on_the_method": {"known_error": "None applies, since it gives no value."}}, "run_times": {"this_property": ["The learned potential PET-OMat, first guess at the structure, which DFT may not use (16 atoms): 14 s on 4 vCPUs (AMD EPYC).", "The learned potential PET-OMat, screening and relaxations of candidate slabs, 4 runs (at most 128 atoms): from 1.9 min (1 face) to 10 min (16 faces) on 16 vCPUs (AMD EPYC), summing to 17 min.", "r²SCAN relaxation in a fixed cell (32 atoms, 12 k-points, cell with vacuum, 5 steps): 47 s on 4 vCPUs (AMD EPYC).", "r²SCAN single point, 4 runs: from 9 s (16 atoms, 4×4×4 k-mesh) to 3.7 min (16 atoms, 1,232 k-points) on 4 vCPUs, summing to 6.0 min.", "r²SCAN relaxation in a fixed cell, 5 runs (cell with vacuum): from 12 s (48 atoms, 12 k-points, 4 steps) to 50 s (80 atoms, 15 k-points, 5 steps) on 16 vCPUs, summing to 2.3 min.", "r²SCAN single point, 11 runs: from 10 s (16 atoms, 216 k-points) to 3.5 min (80 atoms, 77 k-points, cell with vacuum) on 16 vCPUs, summing to 9.3 min.", "r²SCAN single point, 5 runs: from 23 s (16 atoms, 72 k-points) to 58 s (16 atoms, 210 k-points) on 4 vCPUs (Intel Xeon), summing to 3.7 min.", "r²SCAN single point with band energies, 3 runs (cell with vacuum): from 36 s (48 atoms, 16 k-points, bands at 28 k-points) to 86 s (80 atoms, 24 k-points, bands at 22 k-points) on 16 vCPUs, summing to 2.8 min.", "r²SCAN single point with band energies, 2 runs (16 atoms, bands at 1 k-point): 21 s (36 k-points) and 25 s (54 k-points) on 4 vCPUs (Intel Xeon).", "HSE06 single point with band energies (16 atoms, 36 k-points, bands at 3 k-points): 40 s on 16 vCPUs (Intel Xeon).", "HSE06 single point, 3 runs (cell with vacuum): from 41 s (32 atoms, 9 k-points) to 81 s (48 atoms, 8 k-points) on 16 vCPUs, summing to 3.0 min.", "Together these used 10 vCPU-hours.", "These runs were for 5 cuts of its faces together."]}}